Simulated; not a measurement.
{"formula": "CsMnCl3", "space_group": "R-3m", "property": "effective masses", "method": {"name": "r²SCAN+U+rVV10 without spin–orbit coupling or phonons, as the bare bands' conductivity masses, averaged over each edge's carriers at 300 K", "program": "The DFT code and BoltzTraP2 26.3.1"}, "notes": ["A carrier's mass is the harmonic mean over directions.", "The distance to the next band is the least at one k-point, among the states within 0.1 eV of the edge.", "Spin–orbit coupling splits a degenerate valence top, and can make the holes' density-of-states mass lighter.", "The moments are held in their order, which a real crystal may have lost at 300 K. Another order, even of nearly the same energy, can halve or double a heavy mass.", "Values are capped at 50 mₑ. A heavier mass is only rough, and the interpolation's noise can make it far too light.", "These masses can depend strongly on the U, and with the same U two codes differed by a quarter in one of our tests. Real carriers in such a crystal may hop as small polarons, which are left out.", "The remaining notes are on the crystal's structure and ground state.", "In our tests on five chlorides and bromides, the gap in r²SCAN with a U was up to 1.5 eV too narrow.", "r²SCAN+U+rVV10 can choose the wrong magnetic order, or give one to a crystal that really has none."], "caution": "Some of these results are doubtful; see the notes after them.", "structure": {"cell": {"a": 7.239, "c": 27.267}, "sites": [["Cs", "3a", 0, 0, 0], ["Cs", "6c", 0, 0, 0.2196], ["Mn", "3b", 0, 0, 0.5], ["Mn", "6c", 0, 0, 0.3844], ["Cl", "9e", 0.5, 0, 0], ["Cl", "18h", 0.1596, 0.8404, 0.5571]], "relaxed_in": "r²SCAN+U+rVV10 (U = 1.7 eV on Mn)", "starting_structure": "a measured one from the Crystallography Open Database"}, "values": {"electron_mass_mₑ": 9.2, "electron_masses_by_direction_mₑ": {"in the ab plane": 6.2, "along c": "over 50"}, "electron_density_of_states_mass_mₑ": 5.6, "effective_density_of_conduction_states_at_300_K_per_cm3": 3.3e+20, "distance_to_the_next_conduction_band_of_its_spin_eV": 0.02, "hole_mass_mₑ": 8.5, "hole_masses_by_direction_mₑ": {"in the ab plane": 5.7, "along c": "over 50"}, "hole_density_of_states_mass_mₑ": 12, "effective_density_of_valence_states_at_300_K_per_cm3": 1e+21, "distance_to_the_next_valence_band_of_its_spin_eV": 0.0}, "ground_state": {"method": "r²SCAN+U+rVV10", "program": "dft", "energy_above_hull_meV_per_atom": 0, "magnetic_order": "antiferromagnetic"}, "notes_on_the_results": {"notes": ["Electrons: 6.20 mₑ in the ab plane and 400 along c, with a harmonic mean of 9.22. Their density-of-states mass, with all bands and valleys, is 5.59 mₑ. At the edge's own wavevector, the next band of its spin lies 0.04 eV higher. Among the states within 0.1 eV of the edge, that vertical distance falls to about 0.02 eV.", "Holes: 5.69 mₑ in the ab plane and 2500 along c, with a harmonic mean of 8.52. Their density-of-states mass, with all bands and valleys, is 11.9 mₑ. Two bands of one spin meet at the edge.", "The magnetic cell is twice as large as the crystal's primitive cell. That folds the bands, so the next band can be the same one, brought from another wavevector."], "on_the_method": {"known_error": "We have no test on magnets or on bands as narrow as its electrons' and holes', whose masses depend strongly on the functional and the U, and whose real carriers often hop as small polarons."}}, "run_times": {"this_property": ["r²SCAN+U+rVV10 single point with band energies, 7 runs (30 atoms, 50 k-points, spin-polarised): from 32 s (bands at 14 k-points) to 2.6 min (bands at 160 k-points) on 16 vCPUs (AMD EPYC), summing to 12 min.", "BoltzTraP2, band interpolation and Boltzmann transport (30 atoms, 34 bands, 107 irreducible k-points): 6 s on 4 vCPUs (Intel Xeon).", "Together these used 3.3 vCPU-hours."]}}